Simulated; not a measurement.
{"series": "Planar faults in zinc-blende AlN", "what_changes": "the fault or slip", "about": "These values are gathered from the members' own records, and the series may have further members that aren't given here. A pair of members is compared in the methods that have both. The methods disagree on it if two put it in opposite orders, each by more than any stated margin, and it's otherwise too close to tell if one is within that margin. Signs are counted likewise. A percentage is null where the mean size is within the margin. Agreement between methods doesn't show that they're right.", "quantities": [{"quantity": "the fault's energy, in mJ/m²", "methods_and_checks": [{"for": ["antiphase boundary on (1 1 0)", "antiphase boundary on (1 1 2)", "shifted antiphase boundary on (1 1 0)"], "about": "r²SCAN relaxed a member in the DFT code, with plane waves and PAW, and any other functional is a single point on that structure, scaled to its own volume but for HSE06 and TASK. Boundaries of this sort haven't been checked against measurements."}, {"for": ["coherent twin boundary on (1 1 1)", "extrinsic stacking fault on (1 1 1)", "inclusion of four hexagonally stacked layers on (1 1 1)", "intrinsic stacking fault on (1 1 1)", "twin lamella three spacings thick on (1 1 1)"], "about": "r²SCAN relaxed a member in the DFT code, with plane waves and PAW, and any other functional is a single point on that structure, scaled to its own volume but for HSE06 and TASK. Against measured intrinsic, I2 and single Shockley faults in 20 semiconductors, the median error was 10% (6 mJ/m²) in r²SCAN, 11% in HSE06, 18% in PBEsol and 29% in LDA. r²SCAN missed by a factor of 1.7 to 4.6 in ZnO, where it was low, and in GaN, InN, BeO, ZnS and ZnSe, where it was high. Other stackings' energies weren't checked."}], "members": [{"member": "antiphase boundary on (1 1 0)", "note": "This boundary is only metastable. In the neutral, unstrained crystal its r²SCAN energy exceeds that of two free faces on its plane.", "r2SCAN": 6444.0, "HSE06": 6199.0, "PBEsol": 5760.0, "LDA": 5990.0}, {"member": "antiphase boundary on (1 1 2)", "note": "The two unlike boundaries charge each other, so that in r²SCAN an electron's potential energy changes by about 2.2 eV from one to the other. So the energy depends on their spacing, and no band edges are given, as the cell's aren't a lone boundary's. This boundary is only metastable. Another start ended as another structure, of lower energy.", "r2SCAN": 6711.0, "HSE06": 6505.0, "PBEsol": 5962.0, "LDA": 6227.0}, {"member": "coherent twin boundary on (1 1 1)", "r2SCAN": -83.7, "HSE06": -91.8, "PBEsol": -77.2, "LDA": -79.3}, {"member": "extrinsic stacking fault on (1 1 1)", "r2SCAN": -168.0, "HSE06": -184.0, "PBEsol": -154.0, "LDA": -159.0}, {"member": "inclusion of four hexagonally stacked layers on (1 1 1)", "r2SCAN": -330.0, "HSE06": -363.0, "PBEsol": -300.0, "LDA": -309.0}, {"member": "intrinsic stacking fault on (1 1 1)", "r2SCAN": -165.0, "HSE06": -181.0, "PBEsol": -151.0, "LDA": -155.0}, {"member": "shifted antiphase boundary on (1 1 0)", "r2SCAN": 1139.0, "HSE06": 1113.0, "PBEsol": 1119.0, "LDA": 1178.0}, {"member": "twin lamella three spacings thick on (1 1 1)", "r2SCAN": -168.0, "HSE06": -184.0, "PBEsol": -155.0, "LDA": -159.0}], "agreement": {"margin": 2.0, "all methods": {"on_each_member's_sign": {"agree": 8, "disagree": 0}, "on_each_pair's_order": {"agree": 27, "disagree": 0, "too_close_to_tell": 1}}, "HSE06 against r2SCAN": {"on_each_member's_sign": {"agree": 8, "disagree": 0}, "on_each_pair's_order": {"agree": 27, "disagree": 0, "too_close_to_tell": 1}, "mean_difference": -70.8, "mean_absolute_difference_as_percent_of_the_mean_size": 3.7, "mean_absolute_difference_in_changes_between_members_as_percent_of_their_mean_size": 3.1}, "PBEsol against r2SCAN": {"on_each_member's_sign": {"agree": 8, "disagree": 0}, "on_each_pair's_order": {"agree": 27, "disagree": 0, "too_close_to_tell": 1}, "mean_difference": -172.0, "mean_absolute_difference_as_percent_of_the_mean_size": 10.1, "mean_absolute_difference_in_changes_between_members_as_percent_of_their_mean_size": 10.5}, "LDA against r2SCAN": {"on_each_member's_sign": {"agree": 8, "disagree": 0}, "on_each_pair's_order": {"agree": 27, "disagree": 0, "too_close_to_tell": 1}, "mean_difference": -106.0, "mean_absolute_difference_as_percent_of_the_mean_size": 6.8, "mean_absolute_difference_in_changes_between_members_as_percent_of_their_mean_size": 7.0}}}, {"quantity": "the narrowing of the gap in the repeated cell, in eV", "methods_and_checks": ["Repeating the fault confines an edge that it doesn't bind, which lessens a narrowing or makes it negative. A lone fault has no such part. r²SCAN relaxed a member in the DFT code, with plane waves and PAW, and any other functional is a single point on that structure, scaled to its own volume but for HSE06 and TASK. Against 12 measured falls of an exciton's energy at stacking faults, HSE06's narrowing had a median error of 23% (0.03 eV). It was within 15% for six of seven faults in 4H-SiC and 78% too large for the (4,1) fault, and 31 to 52% too small in GaN, ZnO and GaAs. Other boundaries' levels weren't checked. Cells half as long again moved five narrowings by 0.02 eV (14%) on average, and more than doubled 3C-SiC's, which is polar."], "members": [{"member": "antiphase boundary on (1 1 0)", "note": "This boundary is only metastable. In the neutral, unstrained crystal its r²SCAN energy exceeds that of two free faces on its plane.", "HSE06": 3.353, "r2SCAN": 3.109, "TASK": 3.694}, {"member": "coherent twin boundary on (1 1 1)", "HSE06": 0.003, "r2SCAN": 0.007, "TASK": 0.016}, {"member": "extrinsic stacking fault on (1 1 1)", "HSE06": 0.128, "r2SCAN": 0.134, "TASK": 0.162}, {"member": "inclusion of four hexagonally stacked layers on (1 1 1)", "HSE06": 0.414, "r2SCAN": 0.424, "TASK": 0.495}, {"member": "intrinsic stacking fault on (1 1 1)", "HSE06": 0.163, "r2SCAN": 0.169, "TASK": 0.202}, {"member": "shifted antiphase boundary on (1 1 0)", "HSE06": 0.109, "r2SCAN": 0.127, "TASK": 0.133}, {"member": "twin lamella three spacings thick on (1 1 1)", "HSE06": 0.128, "r2SCAN": 0.134, "TASK": 0.161}], "agreement": {"margin": 0.01, "all methods": {"on_each_member's_sign": {"agree": 6, "disagree": 0, "too_close_to_tell": 1}, "on_each_pair's_order": {"agree": 18, "disagree": 0, "too_close_to_tell": 3}}, "r2SCAN against HSE06": {"on_each_member's_sign": {"agree": 6, "disagree": 0, "too_close_to_tell": 1}, "on_each_pair's_order": {"agree": 18, "disagree": 0, "too_close_to_tell": 3}, "mean_difference": -0.0277, "mean_absolute_difference_as_percent_of_the_mean_size": 6.8, "mean_absolute_difference_in_changes_between_members_as_percent_of_their_mean_size": 7.5}, "TASK against HSE06": {"on_each_member's_sign": {"agree": 6, "disagree": 0, "too_close_to_tell": 1}, "on_each_pair's_order": {"agree": 20, "disagree": 0, "too_close_to_tell": 1}, "mean_difference": 0.0807, "mean_absolute_difference_as_percent_of_the_mean_size": 13.1, "mean_absolute_difference_in_changes_between_members_as_percent_of_their_mean_size": 10.3}}}]}